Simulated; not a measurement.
{"formula": "Mg4MnTe5", "space_group": "I-4", "property": "refractive index and optical absorption", "method": {"name": "r²SCAN+rVV10 by independent particles, moved to HSE06's gap, without excitons, local fields, phonons or spin–orbit coupling", "program": "dft", "known_error": "We have no test on magnets, and in our tests on 54 other crystals with direct gaps over 1.2 eV, it missed the refractive index measured below the gap by 3% on average."}, "notes": ["In a magnet one shift for all transitions is crude, and those within an ion's own shell, which colour many such crystals, are missing. If p, d or f levels of Te form a band edge, spin–orbit coupling mixes them, which can brighten a weak or forbidden transition, though not one that parity forbids.", "Spin–orbit coupling, which is left out, narrows the band gap by an estimated 0.22 eV, and may move the onsets by as much.", "The onsets share the error of HSE06's gap. In our tests on eight chalcogenides of divalent manganese, HSE06 missed the measured gap by 0.3 eV on average, and was about 1 eV too narrow in the one oxide.", "The remaining notes are on the crystal's structure and ground state.", "Without a U, the gap in r²SCAN+rVV10 of a compound with moments on an open d shell can be several times too narrow.", "With spin–orbit coupling a gap in r²SCAN+rVV10 is usually too narrow, so it needn't be nearer the real one than the gap without.", "r²SCAN+rVV10 can choose the wrong magnetic order, or give one to a crystal that really has none."], "caution": "The crystal's structure or ground state is in some doubt; see the notes after the results.", "values": {"refractive_index_at_long_wavelengths": 2.27, "electronic_permittivity": 5.15, "refractive_index_at_589_nm": 2.4, "birefringence_at_long_wavelengths": 0.001, "birefringence_at_589_nm": 0.001, "abbe_number": 13, "onset_of_direct_absorption_at_1_per_μm_eV": 3.44, "onset_above_band_gap_eV": 0.16, "onset_of_direct_absorption_at_10_per_μm_eV": 4.12, "direct_absorption_at_589_nm_per_μm": 0, "efficiency_of_an_ideal_solar_cell_0.5_μm_thick_by_direct_absorption_percent": 1.7}, "structure": {"cell": {"a": 10.139, "c": 6.414}, "sites": [["Mg", "8g", 0.1003, 0.299, 0.4995], ["Mn", "2a", 0, 0, 0], ["Te", "2c", 0, 0.5, 0.25], ["Te", "8g", 0.0981, 0.8026, 0.7545]], "relaxed_in": "r²SCAN+rVV10", "starting_structure": "a calculated one, made by putting other elements into a structure from the Materials Project or the Crystallography Open Database and relaxing it with the learned potential PET-OMat"}, "ground_state": {"method": "r²SCAN+rVV10", "program": "dft", "energy_above_hull_meV_per_atom": 11, "magnetic_order": "antiferromagnetic"}, "notes_on_the_results": {"notes": ["Every transition is moved up by 0.64 eV, which makes the least direct gap 3.28 eV, as in HSE06. That is also its band gap.", "The transition across r²SCAN+rVV10's least direct gap is weak: its Kane energy 2|p|²/m is 0.11 eV, as a mean over polarisations (0.17 across c and 0.00 along c). That is summed over the 3 transitions within about 0.03 eV of the lowest. The first transition at that point whose mean Kane energy is 1 eV or more lies 0.33 eV higher.", "The polarisations' onsets lie close together: their spread, from where one reaches 1 per μm to where all do, is 0.04 eV.", "Up to 10 eV, the mean ε₂, smoothed, has peaks of 8.0 at 4.8 eV and 13 at 5.9 eV.", "The remaining notes are on the crystal's structure and ground state.", "The ground state's band edges weren't searched for again with spin–orbit coupling, so its gap with that may be too wide."]}, "run_times": {"this_property": ["HSE06 single point with band energies (20 atoms, 12 k-points, bands at 3 k-points, spin-polarised): 50 s on 32 vCPUs (AMD EPYC).", "r²SCAN+rVV10 single point with independent-particle optics, 2 runs (20 atoms, 80 k-points, spin-polarised): 64 s (1 k-point for the optics, 57 empty bands) and 36 min (124 empty bands) on 16 vCPUs (AMD EPYC).", "Together these used 10 vCPU-hours."]}}